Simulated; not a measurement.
{"formula": "PdPt4Ag", "space_group": "P4/mmm", "property": "optical response and colour of a metal", "method": {"name": "r²SCAN", "program": "dft", "known_error": "In our tests on 21 metals, its reflectance near 633 nm missed the measured one by 4 percentage points in the median, but by 19 to 28 in copper, TiN and AuAl₂, and in an earlier test by 38 in VN."}, "notes": ["The spectrum is that of independent particles, without local fields or spin–orbit coupling. The free electrons' damping isn't calculated, but taken as 0.1 eV. The transitions between bands are smeared by 0.1 eV, and their lifetimes, which would smooth peaks and dips, are left out.", "A reflectance is a flat surface's at normal incidence, and the colour is that of its mirror reflection in daylight. They and ε are means over polarisations. The film is free-standing and has that mean ε, and the sunlight is AM1.5G. The sphere is far smaller than the wavelength, and a value for a range is a mean over photon energy.", "These are the figures of the magnetic order that is given, and can change much with that order. The plasma energy and colour can be far off if the moments are false.", "The lowest plasmon is taken as the first energy at which ε₁ rises through zero with an ε₂ under 2, or under 5 if that zero is sharp."], "caution": "The crystal's structure or ground state is in some doubt; see the notes after the results.", "structure": {"cell": {"a": 2.774, "c": 12.088}, "sites": [["Pd", "1a", 0, 0, 0], ["Pt", "2g", 0, 0, 0.3249], ["Pt", "2h", 0.5, 0.5, 0.1615], ["Ag", "1d", 0.5, 0.5, 0.5]], "relaxed_in": "r²SCAN", "starting_structure": "a calculated one from the Alexandria database"}, "values": {"unscreened_plasma_energy_of_free_electrons_eV": 5.81, "least_unscreened_plasma_energy_over_polarisations_eV": 4.35, "polarisation_of_plasmon_and_onset": "across c", "lowest_plasmon_eV": null, "interband_onset_eV": null, "reflectance_percent": {"450 nm": 67, "550 nm": 71, "633 nm": 75, "650 nm": 76}, "permittivity_at_633_nm": {"ε1": -20, "ε2": 20}, "interband_ε2": {"0.5 eV": 156, "0.75 eV": 84, "1 eV": 55, "1.25 eV": 41, "1.5 eV": 33, "2 eV": 19, "3 eV": 11, "5 eV": 4.4}, "plasmonic_quality_−ε1/ε2_at_633_nm": 0.99, "colour_CIELAB": {"L*": 88, "a*": 1, "b*": 4, "C*": 4}, "sunlight_absorbed_by_an_opaque_piece_percent": 23, "daylight_through_a_10_nm_film_percent": 21, "width_of_hyperbolic_range_eV": 0.0, "absorption_of_a_small_sphere_in_water_um2_per_um3": {"400 to 700 nm": 13, "700 to 1350 nm": 2.4}, "mean_interband_ε2_from_800_to_2500_nm": 65}, "ground_state": {"method": "r²SCAN", "program": "dft", "energy_above_hull_meV_per_atom": 43, "magnetic_order": "ferromagnetic", "kind_of_order_is_decided_in_this_method": false}, "notes_on_the_results": {"notes": ["The free electrons' plasma energy is 5.81 eV (6.4 across c and 4.3 along c). The plasmon is given for light polarised across c, where the crystal conducts best. That polarisation's ε₁ first rises through zero at 6.11 eV, but with an ε₂ of 3.8 that is too damped to count as a plasmon. With such a loss a zero counts only if its width is under a fifth of its energy, and this one's width is 5.64 eV. That polarisation has no plasmon up to 24 eV.", "For light polarised across c, the ε₂ of the transitions between bands is already over 1 at 0.3 eV, the lowest energy that is looked at, so no onset is given.", "At 633 nm, depending on the polarisation, it reflects 77% across c and 72% along c, a contrast of 6 points by the unrounded values.", "The absorption of a small sphere of it in water has no strong, clear peak between 0.5 and 5 eV, but rises to 113 μm² per μm³ by 5 eV. The sphere's plasmon needs ε₁ near −3.5 and a small ε₂.", "From 6.12 eV to 6.54 eV, ε₁ is negative for one polarisation and positive for another. But to count as hyperbolic it has to be larger in size than ε₂ in both, and no such range is 0.05 eV wide. Within that stretch it comes nearest at 6.28 eV, where ε is 0.15 + 4.0i across c and −0.16 + 3.7i along c.", "The remaining notes are on the crystal's structure and ground state.", "The magnetic order is undecided, since the lowest states are too close to rank with confidence. DFT often gives a metal weak moments that the real one lacks, so this one's may not be real."]}, "run_times": {"this_property": ["r²SCAN single point with independent-particle optics (6 atoms, 900 k-points, 450-point k-mesh for the optics, 112 bands, k·p interpolation between the k-points, spin-polarised): 4.4 min on 4 vCPUs (AMD EPYC)."]}}